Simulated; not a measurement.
{"formula": "HgCo2Cl6", "space_group": "C2/c", "property": "orbital make-up of the electronic states", "method": {"name": "r²SCAN+U+rVV10 (U = 2.3 eV on Co), with Löwdin's projections of the states", "program": "our DFT code", "known_error": "In our tests on eleven compounds of Cr to Ni, VASP's U, which acts on other orbitals than our DFT code's, gave the d states 1 to 9 points more of the valence edge, in one made the lowest empty state another band's, and moved the d states' centre up by up to 0.4 eV and the anion's p down by up to 0.6 in the five where those were compared, while another choice of orbitals often changes a share by 10 to 60% of itself."}, "notes": ["Our DFT code projects the states on free atoms' orbitals, made orthogonal by Löwdin's method, and our own script averages over energy, so counts and shares are approximate.", "A shell's centre is the mean energy of the middle 80% of its filled states, over all its element's atoms, and its marks are the means around their 10% and 90% points. Its count includes its share of the bonds, so a formally empty shell has one too.", "Energies are from the valence-band top, and states are counted down to −12 eV, or −17 for Hg 5d and Cl 3p. A shell may have gaps between its marks, so its centre is a mean and needn't be a level. Weight in a distant band can pull a mark far out, and the centre too.", "The U lowers the filled states of the shell that it acts on and raises the empty ones, so these figures depend on its size.", "The shares of the highest filled and the lowest empty state are means over any states that are degenerate with them. Those within 0.3 eV can differ, since a flatter band nearby can outweigh that state.", "These states are calculated without spin–orbit coupling, which would split Hg 5d.", "The remaining notes are on the crystal's structure and ground state.", "In our tests on five chlorides and bromides, the gap in r²SCAN with a U was up to 1.5 eV too narrow.", "r²SCAN+U+rVV10 can choose the wrong magnetic order, or give one to a crystal that really has none."], "caution": "Some of these results are doubtful; see the notes after them.", "values": {"filled_shells": {"Hg 5d": {"electrons_per_atom": 10.0, "centre_eV": -5.32, "lower_mark_eV": -5.7, "upper_mark_eV": -3.1}, "Co 3d": {"electrons_per_atom": 7.2, "centre_eV": -2.9, "lower_mark_eV": -4.7, "upper_mark_eV": -0.5}, "Cl 3p": {"electrons_per_atom": 5.6, "centre_eV": -1.94, "lower_mark_eV": -4.3, "upper_mark_eV": -0.5}}, "shares_within_0.3_eV_of_the_valence_band_top_percent": {"Cl 3p": 62, "Co 3d": 34, "Hg 5d": 3, "the rest": 1}, "shares_within_0.3_eV_of_the_conduction_band_bottom_percent": {"Cl 3p": 23, "Co 3d": 17, "the rest": 59}, "shares_of_the_highest_filled_state_percent": {"Cl 3p": 64, "Co 3d": 34, "Hg 5d": 2, "the rest": 1}, "shares_of_the_lowest_empty_state_percent": {"Cl 3p": 23, "Co 3d": 7, "the rest": 70}}, "structure": {"cell": {"a": 13.14, "b": 11.636, "c": 6.361, "beta": 111.76}, "sites": [["Hg", "4e", 0, 0.1689, 0.25], ["Co", "8f", 0.1938, 0.4192, 0.2721], ["Cl", "8f", 0.122, 0.0718, 0.6219], ["Cl", "8f", 0.1301, 0.2525, 0.084], ["Cl", "8f", 0.1282, 0.419, 0.5592]], "relaxed_in": "r²SCAN+U+rVV10 (U = 2.3 eV on Co)", "starting_structure": "a calculated one from the Alexandria database"}, "ground_state": {"method": "r²SCAN+U+rVV10", "program": "our DFT code", "energy_above_hull_meV_per_atom": 74, "magnetic_order": "antiferromagnetic"}, "notes_on_the_results": {"notes": ["The rest of the states lies in shells that aren't named, such as most elements' outer s, or in no orbital, as between the atoms. At the conduction-band bottom it is so large that the named shells are a poor description. Most metals' empty p shells aren't projected on, so their neighbours' counts and shares take in part of that weight.", "The remaining notes are on the crystal's structure and ground state.", "The crystal's relaxation moved far from the starting structure.", "The electrons with a U may settle in several states, and this is the lowest that a search found in this cell."]}, "run_times": {"this_property": ["Our DFT code, r²SCAN+U+rVV10 single point with density of states (18 atoms, 45 k-points, 490-point k-mesh for the density of states, spin-polarised): 3.1 min on 16 vCPUs (Intel Xeon)."]}}